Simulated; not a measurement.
{"formula": "Na2IrO3", "space_group": "C2/m", "property": "the optical frequencies, with the atoms that move in each", "method": {"name": "lattice dynamics at Γ, starting from the crystal as relaxed in AM05", "program": "VASP 6.6.1", "run_in": "AM05", "as_run": ["VASP calculated the vibrations at Γ from displacements in AM05, for the relaxed crystal, in its magnetic order."], "in_general": "The harmonic frequencies at the zone centre of the primitive cell are calculated in the ground state's own method and magnetic order, for a metal or an insulator. They leave out the longitudinal shift, anharmonicity and the rest of the zone, so they can't show that a crystal is stable. Against 15 or more crystals' measurements, r²SCAN's and HSE06's highest frequency was typically 2 or 3% off, more if soft. Our DFT code gives the force constants, or VASP the forces on displaced atoms, from which our own scripts take them. The scripts impose the crystal's symmetry and the acoustic sum rule, and find the modes.", "caveats": ["The ground state's runs didn't search the filling of the open d or f shell, so a state of lower energy, perhaps with a gap, may have been missed."]}, "notes": ["VASP calculated the vibrations at Γ from displacements in AM05, for the relaxed crystal, in its magnetic order."], "structure": {"cell": {"a": 5.479, "b": 9.464, "c": 5.598, "beta": 109.49}, "sites": [["Na", "2a", 0, 0, 0], ["Na", "2d", 0, 0.5, 0.5], ["Na", "4g", 0, 0.3396, 0], ["Ir", "4h", 0, 0.1668, 0.5], ["O", "4i", 0.2004, 0, 0.7045], ["O", "8j", 0.2459, 0.1856, 0.2988]], "relaxed_in": "AM05", "starting_structure": "a calculated one from the Materials Project"}, "values": {"lowest_optical_vibration_at_Γ_in_cm⁻¹": 108, "highest_vibration_at_Γ_without_the_longitudinal_shift_in_cm⁻¹": 542}, "notes_on_the_results": {"notes": ["Optical vibrations at Γ in cm⁻¹, each with the element that has the largest share of its kinetic energy: 108 (88% Na), 138 (87% Na), 141 (77% Na), 153 (59% Ir), 166 (62% Na), 192 (88% Na), 193 (56% Ir), 195 (87% Ir), 200 (86% Na), 221 (70% Na), 226 (49% Na), 237 (87% Na), 256 (96% Na), 257 (87% Na), 269 (90% Na), 353 (96% O), 356 (86% O), 359 (70% O), 385 (97% O), 391 (93% O), 393 (92% O), 399 (81% O), 407 (71% O), 431 (94% O), 438 (95% O), 452 (94% O), 471 (99% O), 473 (100% O), 481 (81% O), 486 (100% O), 510 (91% O), 513 (91% O), 542 (100% O).", "Each element's frequency in cm⁻¹, if one of its atoms moved in every primitive cell, all in step, with the other atoms held, as a root mean square over sites and directions: Na 223, Ir 206 and O 424. The root mean square of all the frequencies at Γ, with the three acoustic ones as zero, is 337 cm⁻¹."]}, "run_times": {"this_calculation": ["VASP, AM05 forces in one displaced cell for Γ phonons, 22 runs (12 atoms, 9×9×9 k-mesh, spin-polarised): 8.2 to 48 min each on 16 vCPUs, summing to 8.5 h."]}}